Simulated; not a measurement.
{"formula": "NbMo2Se4S2", "space_group": "R3m", "property": "orbital make-up of the electronic states", "method": {"name": "r²SCAN+rVV10, with Löwdin's projections of the states", "program": "our DFT code", "known_error": "In our tests on 61 crystals, our DFT code and VASP agreed within 0.05 eV on a centre and 1 point on a share nine times in ten, but another choice of orbitals often changes a share by 10 to 60% of itself, and typically moves a centre by 0.1 eV, or by 0.3 for an early metal's d and 0.7 for a metal's p."}, "notes": ["Our DFT code projects the states on free atoms' orbitals, made orthogonal by Löwdin's method, and our own script averages over energy, so counts and shares are approximate.", "A shell's centre is the mean energy of the middle 80% of its filled states, over all its element's atoms, and its marks are the means around their 10% and 90% points. Its count includes its share of the bonds, so a formally empty shell has one too.", "Energies are from the Fermi level, and states are counted down to −17 eV. A shell may have gaps between its marks, so its centre is a mean and needn't be a level. Weight in a distant band can pull a mark far out, and the centre too.", "Densities of states are of both spins, and are converged to about 5%, except beside narrow peaks and in dips. Those at the Fermi level are averaged over about 0.1 eV, so beside a steep edge they take in its tail.", "The rest of the states lies in shells that aren't named, such as most elements' outer s, or in no orbital, as between the atoms. Most metals' empty p shells aren't projected on, so their neighbours' counts and shares take in part of that weight.", "These states are calculated without spin–orbit coupling, which would split Se 4p."], "caution": "The crystal's structure or ground state is in some doubt; see the notes after the results.", "structure": {"cell": {"a": 3.321, "c": 57.361}, "sites": [["Nb", "3a", 0, 0, 0], ["Mo", "3a", 0, 0, 0.223], ["Mo", "3a", 0, 0, 0.7766], ["Se", "3a", 0, 0, 0.0812], ["Se", "3a", 0, 0, 0.1387], ["Se", "3a", 0, 0, 0.8609], ["Se", "3a", 0, 0, 0.9185], ["S", "3a", 0, 0, 0.306], ["S", "3a", 0, 0, 0.3606]], "relaxed_in": "r²SCAN+rVV10", "starting_structure": "a calculated one from the Alexandria database"}, "values": {"filled_shells": {"Nb 4d": {"electrons_per_atom": 4.0, "centre_eV": null, "lower_mark_eV": null, "upper_mark_eV": -0.6}, "Mo 4d": {"electrons_per_atom": 5.2, "centre_eV": -2.79, "lower_mark_eV": null, "upper_mark_eV": -0.7}, "Se 4p": {"electrons_per_atom": 4.2, "centre_eV": -3.3, "lower_mark_eV": -5.5, "upper_mark_eV": -1.2}, "S 3p": {"electrons_per_atom": 4.4, "centre_eV": -3.2, "lower_mark_eV": -5.2, "upper_mark_eV": -1.4}}, "states_at_the_fermi_level_per_eV_per_atom": 0.27, "mean_states_per_eV_per_atom_in_ranges_from_the_fermi_level": {"−1.5 to 0 eV": 0.55, "−0.3 to 0 eV": 0.19, "0 to 0.3 eV": 0.22, "0 to 1.5 eV": 0.1}, "shares_at_the_fermi_level_percent": {"Nb 4d": 64, "S 3p": 16, "Mo 4d": 9, "Se 4p": 5, "the rest": 6}, "states_at_the_fermi_level_per_eV_per_atom_of_its_element": {"Nb 4d": 1.57, "Mo 4d": 0.11, "Se 4p": 0.033, "S 3p": 0.2}}, "ground_state": {"method": "r²SCAN+rVV10", "program": "our DFT code", "energy_above_hull_meV_per_atom": 6, "magnetic_order": "antiferromagnetic", "kind_of_order_is_decided_in_this_method": false}, "notes_on_the_results": {"notes": ["Part of Nb 4d lies far down, among the s bands, which pull its lower mark down to −9.3 eV, and can pull its centre too, which comes out at −3.32 eV, so neither is given as a value.", "Part of Mo 4d lies far down, among the s bands, which pull its lower mark down to −7.3 eV, so that isn't given as a value.", "Within 1.5 eV of the Fermi level the density of states, per eV and atom and averaged over about 0.1 eV, is highest (0.96) at −0.90 eV. It stays above half of that from −1.08 to −0.48 eV. Within 1.5 eV of the Fermi level it is lowest (0.016) at +1.10 eV.", "The remaining notes are on the crystal's structure and ground state.", "The crystal's relaxation began in space group P3m1 with 9 atoms in the primitive cell, and didn't keep that symmetry.", "The magnetic order is undecided, since the lowest states are too close to rank with confidence. DFT often gives a metal weak moments that the real one lacks, so this one's may not be real."]}, "run_times": {"this_property": ["Our DFT code, r²SCAN+rVV10 single point with density of states (18 atoms, 432 k-points, 1,587-point k-mesh for the density of states, spin-polarised): 5.1 min on 32 vCPUs (AMD EPYC).", "Our DFT code, r²SCAN+rVV10 single point with density of states, 2 runs (18 atoms, 1,587-point k-mesh for the density of states, spin-polarised): 10 min (432 k-points) and 16 min (1,083 k-points) on 16 vCPUs (AMD EPYC).", "Together these used 9.7 vCPU-hours."]}}